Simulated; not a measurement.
{"formula": "Na3Ac2PuTe6", "space_group": "C2/m", "property": "magnetic ground state among collinear orders", "method": {"name": "r²SCAN+rVV10", "program": "dft", "known_error": "On compounds of Ce, Yb and the actinides in our tests, it told rightly whether a magnet has a net moment or is an antiferromagnet in 29 of 41, and gave moments to 30 of 43 that have no magnetic order."}, "notes": ["The moments are spins alone, and a site's is that within a sphere whose radius is about 0.4 of its atom's shortest bond.", "The values with spin–orbit coupling rest on a further run, with no atom moved and the spins started along c. All the others leave it out. A small change in an actinide's spin doesn't show that the coupling matters little.", "A partly filled 5f shell has several states in r²SCAN, and a calculation can end in one that is up to 0.1 eV per atom above the lowest, with another gap and another ranking of the magnetic orders.", "The moments on plutonium are the spins alone, without the orbital moment, which opposes the spin and is usually as large or larger. The real moments on plutonium, and their order, may be quite different, or they may vanish. With five 5f electrons plutonium's real moment is about 1 μB at most, and with six it is zero, so a larger spin here doesn't mean a larger real moment.", "With moments on an open 5f shell, the gap in r²SCAN+rVV10 was typically one to two thirds of HSE06's in our tests, both without spin–orbit coupling, which may narrow them."], "caution": "Some of these results are doubtful; see the notes after them.", "values": {"magnetic_order": "ferromagnetic", "kind_of_order_is_decided_in_this_method": false, "net_moment_μB_per_formula_unit": 5.0, "magnetisation_T": 0.14, "site_moments_μB": {"Pu": 4.98}, "with_spin_orbit": {"sizes_of_spin_moments_μB": {"Pu": 4.81}, "net_spin_moment_μB_per_formula_unit": 4.87}, "without_it_on_the_same_k_points": {"sizes_of_spin_moments_μB": {"Pu": 4.98}, "net_spin_moment_μB_per_formula_unit": 5.0}, "list_of_orders": [{"order": "spins opposed in all of the Pu–Pu pairs at 7.88 Å and all at 8.09 Å", "energy_meV_per_magnetic_atom": -0.4}, {"order": "spins opposed in none of the Pu–Pu pairs at 7.88 Å and all at 8.09 Å", "energy_meV_per_magnetic_atom": -0.3}, {"order": "spins opposed in all of the Pu–Pu pairs at 7.88 Å and none at 8.09 Å", "energy_meV_per_magnetic_atom": -0.1}, {"order": "parallel spins", "energy_meV_per_magnetic_atom": 0}]}, "structure": {"cell": {"a": 8.109, "b": 14.001, "c": 7.882, "beta": 110}, "sites": [["Na", "2a", 0, 0, 0], ["Na", "4g", 0, 0.331, 0], ["Ac", "4h", 0, 0.1664, 0.5], ["Pu", "2d", 0, 0.5, 0.5], ["Te", "4i", 0.2622, 0, 0.7475], ["Te", "8j", 0.2431, 0.3398, 0.7491]], "relaxed_in": "r²SCAN+rVV10", "starting_structure": "a calculated one from the Alexandria database"}, "ground_state": {"method": "r²SCAN+rVV10", "program": "dft", "energy_above_hull_meV_per_atom": 5}, "notes_on_the_results": {"notes": ["By their coarse meshes of k-points, the list's energies can be several meV off.", "The magnetic order is undecided, since the lowest states are too close to rank with confidence. One of them has opposed spins and no net moment, and the values are for another.", "No state is clearly lower than this one, of those found from six collinear starts. The list's distances and energies, per Pu, are from rougher runs with fewer k-points, on the structure relaxed from parallel spins. With the full k-points, and relaxed only where that promised a gain, the best other state lies 0.3 meV per Pu lower. That is so slight that parallel spins are shown by convention. The gap depends on the order: in r²SCAN+rVV10 and on the same k-points, another state, with opposed spins and no net moment, has a gap that is 0.12 eV wider. The list leaves out further states, from +0.7 up."]}}